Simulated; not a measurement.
{"formula": "KZn4(BO3)3", "space_group": "P2/c", "property": "the band gap as a Kohn–Sham gap plus an explicit derivative discontinuity", "method": {"name": "the GLLB-SC potential, starting from the crystal as relaxed in r²SCAN", "program": "GPAW 26.7.0", "run_in": "GLLB-SC", "in_general": "Kuisma and colleagues' potential (2010) models exact exchange, and jumps when an electron is added. It runs self-consistently on the ground state's structure, in any antiferromagnetic order, without spin–orbit coupling. Against measured gaps (Tran and Blaha's list, 2017), at measured cells, ours err by 0.35 eV without bias for 29 common s–p semiconductors. They average 0.8 eV too high for 19 wide-gap insulators, and 0.9 too low for four copper(I) compounds. GPAW gives the levels and the discontinuity, and our own scripts find the band edges. Any check in JDFTx uses pseudopotentials from an atomic solver of our own, since it can't read GPAW's files."}, "structure": {"cell": {"a": 6.891, "b": 4.99, "c": 12.508, "beta": 92.81}, "sites": [["K", "2e", 0, 0.2012, 0.25], ["Zn", "4g", 0.208, 0.337, 0.5601], ["Zn", "4g", 0.4881, 0.1515, 0.1231], ["B", "2f", 0.5, 0.6557, 0.25], ["B", "4g", 0.1868, 0.1507, 0.9502], ["O", "2f", 0.5, 0.3793, 0.25], ["O", "4g", 0.039, 0.2497, 0.8882], ["O", "4g", 0.2576, 0.1091, 0.4337], ["O", "4g", 0.2742, 0.2943, 0.0347], ["O", "4g", 0.4072, 0.2066, 0.6674]], "relaxed_in": "r²SCAN", "starting_structure": "a measured one from the Crystallography Open Database"}, "values": {"band_gap_in_GLLB-SC_in_eV": 5.72, "excess_of_the_least_direct_gap_over_the_band_gap_in_GLLB-SC_in_eV": 0}, "notes_on_the_results": {"notes": ["Band gap in GLLB-SC, by GPAW, on the structure that r²SCAN gave: 5.72 eV, direct, at Γ.", "The Kohn–Sham levels lie 4.07 eV apart, and the derivative discontinuity raises the empty ones by 1.65 eV.", "Band gap in r²SCAN itself, by our DFT code in the ground state: 3.43 eV, indirect, from the zone-boundary point k = (0.5, 0.5, −0.5) to Γ. Here k is in the reciprocal axes of the conventional cell."]}, "run_times": {"this_calculation": ["GPAW, GLLB-SC ground state and band-edge search (34 atoms, 24 k-points): 22 min on 16 vCPUs (AMD EPYC)."]}}